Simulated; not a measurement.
{"step": "CH3CHCH2N(CH3)CH3* → CH3CHCH2* + N(CH3)2*", "face": "θ-CuAl₂(001)", "about": "Part of a network of reactions for the thermal atomic layer deposition of CuAl2 on itself. The slab was cut from the crystal at rev-vdW-DF2's lattice (a = 6.044, c = 4.870 Å), and is 7.1 Å thick, with its lowest 55% of atoms held and Al outermost. In rev-vdW-DF2 it had the lowest surface energy of 29 endings of 9 low-index faces that aren't polar, each in its smallest cell, at chemical potentials midway between those of the film's equilibria with its two neighbouring solids. In rev-vdW-DF2's tests of this slab with Cl, CO and an adatom, a finer k-mesh than the energies' moved an energy of adsorption by up to 0.07 eV (5.8%), a wider cell (where the site was the same) by 0.02 eV (1.8%), and more held layers by 0.10 eV (8.0%), where the percentages are of those energies' mean size. The film is taken to be this form of the crystal, though it may grow in another, or be amorphous.", "method": "Plane-wave PAW DFT in our DFT code. rev-vdW-DF2 made the structures and vibrations, from starts that learned potentials proposed, and r²SCAN+rVV10, optB88-vdW and RPBE are single points on those structures. optB88-vdW is close kin to rev-vdW-DF2, so their agreement shows little, and RPBE has no dispersion, so it binds large fragments too weakly. A star marks what is adsorbed. Each fragment is alone in its cell on a clean face, where a film that grows is crowded and rough. Energies are electronic, with no zero-point energy unless they say so. The slab is Al64Cu24, with its lowest 48 atoms held, in a cell of 1.46 nm² by 25 Å, with a dipole correction. Its k-mesh is 3×3 for structures and 3×3 for energies, which are extrapolated from a Gaussian smearing of 0.2 eV. Each energy had a search for lower electronic states. rev-vdW-DF2's also tested for a magnet, and the other methods have spin only where it found one. Wavenumbers are with the slab held still, so by the reduced mass the stretch of a bond to one of its atoms is too low, by up to about half where that atom is much the lighter. Reactants and products are each at their lowest found, and apart, from runs that aren't among those timed here. Atoms count as bonded within 1.22 times the sum of their covalent radii plus 0.1 Å, and hollows of different stacking aren't told apart.", "search": "The learned potential PET-MAD began 18 scans and 40 guesses with the bonds half made, and refined the lowest, which it also tried at 24 other places. Another learned potential climbed from 32 copies of the lowest tops. DFT tried 3 of the lowest paths, and a lower one may exist. Moves between sites and conformers are taken to be faster than the step. One calculator jumped between all these structures, which is the likely cause of any warning on its trajectory's energy.", "known_errors": ["Against 15 barriers of small molecules on Ru, Rh, Ir and NiAl, derived from measurements (three are those of functionals that match molecular beams, one of them RPBE), the mean absolute error was 0.41 eV (46% of the mean size) in rev-vdW-DF2, 0.50 (55%) in r²SCAN+rVV10, 0.35 (39%) in optB88-vdW and 0.16 (18%) in RPBE. On average rev-vdW-DF2 put the 7 from the gas 0.56 eV (77%) too low, the 5 splittings on the surface 0.29 eV (31%) too low and the 3 recombinations 0.28 eV (22%) too high. In rev-vdW-DF2, 29 differences between them of over 0.2 eV (0.87 on average) were 58% off, and 86% had the right sign. So rev-vdW-DF2 missed our pass mark (0.2 eV and 25%, with differences under 50% off and 85% right in sign). RPBE met it. Trends between faces are barely tested. No measured case had a halogen, a precursor or a large ligand, or was on Mo or a silicide.", "A random 162 steps were searched again on PET-MAD alone, about three times as hard and from another seed. In rev-vdW-DF2 its top was over 0.1 eV lower (about 14% of a typical barrier) in 24, and that much higher in 11. Only 10 of the lower ones were converged saddles that lead to the products, and those were at most 0.5 eV lower.", "As a test of the program alone, VASP made r²SCAN+rVV10 single points on the same structures for 1099 steps of smaller fragments without spin. Its barriers differed from our DFT code's by a mean 0.004 eV (0.6% of their mean size), and by at most 0.03."], "outcome": "The top is a saddle that was converged on DFT's forces, with a negative curvature along its mode. DFT relaxations from its two sides gave the structures before and after it. Those could stop at 0.05 eV/Å, so either may be a shelf and no true minimum.", "top_above_the_reactants_eV": {"rev-vdW-DF2": 1.09, "r²SCAN+rVV10": 1.21, "optB88-vdW": 1.03, "RPBE": 1.0, "range": "0.21 eV, 19% of their mean size (0.18 eV without RPBE)"}, "reaction_energy_eV": {"rev-vdW-DF2": -0.3, "r²SCAN+rVV10": -0.6, "optB88-vdW": -0.35, "RPBE": -0.4, "range": "0.30 eV, 73% of their mean size (0.30 eV without RPBE)", "signs": "agree"}, "rates": {"about": "By transition-state theory, at kT/h over the highest in free energy of the top and the two sides, with no tunnelling, diffusion or count of equivalent paths. Where two fragments meet, a constant is per site, and is to be multiplied by both coverages. The adsorbate's atoms vibrate harmonically on a rigid slab, with imaginary modes and those under 50 cm⁻¹ raised to that, which understates the entropy of what is loosely bound.", "°C": [200, 300, 400], "forward": {"rev-vdW-DF2_zero_point_change_to_the_top_eV": -0.14, "rev-vdW-DF2_prefactor_over_the_top_at_300_°C_per_s": "9.7e+13", "log10_rate_constant_per_s": {"rev-vdW-DF2": [3.7, 5.7, 7.0], "r²SCAN+rVV10": [2.5, 4.6, 6.1], "optB88-vdW": [4.4, 6.2, 7.5], "RPBE": [4.7, 6.4, 7.7], "range": [2.2, 1.8, 1.6], "range_without_RPBE": [1.9, 1.6, 1.4]}}, "backward": {"rev-vdW-DF2_zero_point_change_to_the_top_eV": 0.01, "rev-vdW-DF2_prefactor_over_the_top_at_300_°C_per_s": "9.9e+12", "log10_rate_constant_per_s": {"rev-vdW-DF2": [-2.0, 0.6, 2.5], "r²SCAN+rVV10": [-6.5, -3.0, -0.6], "optB88-vdW": [-1.8, 0.8, 2.6], "RPBE": [-2.1, 0.6, 2.4], "range": [4.7, 3.8, 3.2], "range_without_RPBE": [4.7, 3.8, 3.2]}}}, "in_rev-vdW-DF2": {"apart": {"CH3CHCH2N(CH3)CH3*": "C to 1 Al; N to 1 Al", "CH3CHCH2*": "C to 1 Al (×2)", "N(CH3)2*": "N to 2 Al"}, "along_the_path": {"before": {"eV_against_the_top_on_the_structures_mesh": -0.94, "parting_C7–N10_Å": 1.52, "bonded": "C to 1 Al; N to 1 Al"}, "top": {"eV_against_the_top_on_the_structures_mesh": 0.0, "parting_C7–N10_Å": 2.33, "bonded": "C to 1 Al; N to 1 Al"}, "after": {"eV_against_the_top_on_the_structures_mesh": -0.39, "parting_C7–N10_Å": 3.31, "bonded": "N to 1 Al"}}, "at_the_top": {"bonds_to_the_slab_Å": {"C5–Al(s)": [2.25], "N10–Al(s)": [1.92]}, "own_bonds_Å": {"C1–C5": 1.52, "C5–C7": 1.39, "N10–C11": 1.46, "N10–C15": 1.46}, "bader_charge_e": -0.95, "bader_charges_e": {"C1": 0.02, "C5": -0.38, "C7": 0.01, "N10": -1.24, "C11": 0.32, "C15": 0.32}, "work_function_eV": {"clean": 4.06, "with_it": 3.62}, "largest_move_of_a_slab_atom_Å": 0.52, "wavenumbers_cm-1": "197i 63 71 77 95 111 173 175 219 225 243 262 274 327 395 420 495 697 803 895 912 946 972 1007 1024 1066 1112 1122 1138 1201 1209 1348 1361 1383 1404 1409 1422 1429 1431 1434 1450 1485 2855 2863 2873 2897 2902 2918 2962 2963 2972 2989 3030 3123", "structure_Å": "C1 0.00 0.00 3.07; H2 -0.48 0.83 2.53; H3 0.08 0.30 4.13; H4 -0.68 -0.86 3.01; C5 1.36 -0.32 2.49; H6 1.95 0.54 2.12; C7 2.14 -1.32 3.06; H8 1.81 -1.85 3.95; H9 3.21 -1.37 2.84; N10 1.94 -3.53 2.31; C11 0.70 -3.96 2.95; H12 0.61 -5.07 2.95; H13 -0.18 -3.55 2.44; H14 0.67 -3.64 4.01; C15 3.08 -4.03 3.06; H16 3.06 -3.66 4.11; H17 3.10 -5.14 3.10; H18 4.03 -3.70 2.61; Al(s) 1.21 -0.72 0.28; Al(s) 2.07 -3.63 0.40"}}, "run_times": ["a search for a fragment's poses with the learned potential PET-MAD (106 atoms): 870 s on 16 vCPUs (AMD EPYC).", "a search for a step's saddles with the learned potential PET-MAD (106 atoms): 933 s on 16 vCPUs (AMD EPYC).", "rev-vdW-DF2 search for a saddle and its ends in our DFT code, with the learned potential PET-MAD choosing the steps (106 atoms): 1,148 s on 16 vCPUs (AMD EPYC).", "rev-vdW-DF2 relaxation of a slab in our DFT code (88 atoms): 45 s on 16 vCPUs (AMD EPYC).", "rev-vdW-DF2 single point on a slab in our DFT code, with a search for lower electronic states, 3 runs (88 to 106 atoms): 29 to 255 s each on 16 vCPUs (AMD EPYC).", "r²SCAN+rVV10 single point on a slab in our DFT code, with a search for lower electronic states, 2 runs (88 to 106 atoms): 112 to 543 s each on 16 vCPUs (AMD EPYC, Intel Xeon).", "optB88-vdW single point on a slab in our DFT code, with a search for lower electronic states, 2 runs (88 to 106 atoms): 32 to 209 s each on 16 vCPUs (AMD EPYC, Intel Xeon).", "RPBE single point on a slab in our DFT code, with a search for lower electronic states, 2 runs (88 to 106 atoms): 34 to 39 s each on 16 vCPUs (AMD EPYC).", "searches for saddles and their ends with a learned potential, and not DFT (106 atoms): 27 s on one shared H100.", "rev-vdW-DF2 force constants of an adsorbate by finite differences in our DFT code, 3 runs (106 atoms): 1,024 to 2,593 s each on 16 vCPUs (AMD EPYC, Intel Xeon)."]}